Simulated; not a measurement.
{"series": "added Cl (1/4 for each (1×1) cell), on bare (100) faces of the class: group IV", "what_changes": "the material, and with it the slab's cell and thickness", "about": "These values are gathered from the members' own records, and the series may have further members that aren't given here. A pair of members is compared in the methods that have both. The methods disagree on it if two put it in opposite orders, each by more than any stated margin, and it's otherwise too close to tell if one is within that margin. Signs are counted likewise. A percentage is null where the mean size is within the margin. Agreement between methods doesn't show that they're right.", "quantities": [{"quantity": "the mean energy of 1/2 Cl₂(g) → Cl(surface), in eV", "methods_and_checks": ["r²SCAN+rVV10, on the lowest structures that a search on learned potentials and DFT's relaxations found. A mean or a change counts from the starting surface. RPBE, rev-vdW-DF2 and HSE06 are single points on the r²SCAN+rVV10 structures and lattice, and of those only rev-vdW-DF2 has dispersion. The cell keeps the untreated lattice, so a modified layer can be strained. Energies have no zero-point, thermal or spin–orbit terms, and none is a barrier. Against measurements, r²SCAN+rVV10 overbound atoms on metals by a mean 12% of their bonds (28% for halogens), where RPBE erred by 5%, and its shifts of levels were off by 38%. Both missed our marks. No binding energy was checked on a semiconductor."], "members": [{"member": "bare Ge(100), with buckled dimers (p(2×2)), at 1.6 per nm²", "note": "The added atoms lie on the surface, and break none of its back bonds.", "r²SCAN+rVV10": -2.27, "RPBE": -1.83, "rev-vdW-DF2": -2.02, "HSE06": -2.1}, {"member": "bare Si(100), with buckled dimers (p(2×2)), at 1.7 per nm²", "note": "The added atoms lie on the surface, and break none of its back bonds.", "r²SCAN+rVV10": -2.83, "RPBE": -2.38, "rev-vdW-DF2": -2.6, "HSE06": -2.67}, {"member": "bare Si₀.₅Ge₀.₅(100), with buckled dimers (p(2×2)), at 1.6 per nm²", "note": "The added atoms lie on the surface, and break none of its back bonds.", "r²SCAN+rVV10": -2.57, "RPBE": -2.1, "rev-vdW-DF2": -2.33, "HSE06": -2.38}, {"member": "bare diamond(100), with symmetric dimers (2×1), at 4.0 per nm²", "note": "The added atoms lie on the surface, and break none of its back bonds.", "r²SCAN+rVV10": -2.28, "RPBE": -1.69, "rev-vdW-DF2": -2.13, "HSE06": -2.05}], "agreement": {"margin": 0.03, "all methods": {"on_each_member's_sign": {"agree": 4, "disagree": 0}, "on_each_pair's_order": {"agree": 5, "disagree": 1}}, "RPBE against r²SCAN+rVV10": {"on_each_member's_sign": {"agree": 4, "disagree": 0}, "on_each_pair's_order": {"agree": 5, "disagree": 0, "too_close_to_tell": 1}, "mean_difference": 0.487, "mean_absolute_difference_as_percent_of_the_mean_size": 19.6, "mean_absolute_difference_in_changes_between_members_as_percent_of_their_mean_size": 23.9}, "rev-vdW-DF2 against r²SCAN+rVV10": {"on_each_member's_sign": {"agree": 4, "disagree": 0}, "on_each_pair's_order": {"agree": 5, "disagree": 0, "too_close_to_tell": 1}, "mean_difference": 0.217, "mean_absolute_difference_as_percent_of_the_mean_size": 8.7, "mean_absolute_difference_in_changes_between_members_as_percent_of_their_mean_size": 15.7}, "HSE06 against r²SCAN+rVV10": {"on_each_member's_sign": {"agree": 4, "disagree": 0}, "on_each_pair's_order": {"agree": 5, "disagree": 0, "too_close_to_tell": 1}, "mean_difference": 0.188, "mean_absolute_difference_as_percent_of_the_mean_size": 7.5, "mean_absolute_difference_in_changes_between_members_as_percent_of_their_mean_size": 11.7}}}, {"quantity": "the rise of the vacuum level over the slab's inside, in eV", "methods_and_checks": ["r²SCAN+rVV10, on the lowest structures that a search on learned potentials and DFT's relaxations found. A mean or a change counts from the starting surface. RPBE, rev-vdW-DF2 and HSE06 are single points on the r²SCAN+rVV10 structures and lattice, and of those only rev-vdW-DF2 has dispersion. The cell keeps the untreated lattice, so a modified layer can be strained. Energies have no zero-point, thermal or spin–orbit terms, and none is a barrier. Against measurements, r²SCAN+rVV10 overbound atoms on metals by a mean 12% of their bonds (28% for halogens), where RPBE erred by 5%, and its shifts of levels were off by 38%. Both missed our marks. No binding energy was checked on a semiconductor."], "members": [{"member": "bare Ge(100), with buckled dimers (p(2×2)), at 1.6 per nm²", "r²SCAN+rVV10": 0.51, "RPBE": 0.53, "rev-vdW-DF2": 0.53, "HSE06": 0.55}, {"member": "bare Si(100), with buckled dimers (p(2×2)), at 1.7 per nm²", "r²SCAN+rVV10": 0.24, "RPBE": 0.26, "rev-vdW-DF2": 0.26, "HSE06": 0.28}, {"member": "bare Si₀.₅Ge₀.₅(100), with buckled dimers (p(2×2)), at 1.6 per nm²", "r²SCAN+rVV10": 0.35, "RPBE": 0.36, "rev-vdW-DF2": 0.37, "HSE06": 0.4}, {"member": "bare diamond(100), with symmetric dimers (2×1), at 4.0 per nm²", "r²SCAN+rVV10": 0.14, "RPBE": 0.08, "rev-vdW-DF2": 0.01, "HSE06": 0.14}], "agreement": {"margin": 0.03, "all methods": {"on_each_member's_sign": {"agree": 3, "disagree": 0, "too_close_to_tell": 1}, "on_each_pair's_order": {"agree": 6, "disagree": 0}}, "RPBE against r²SCAN+rVV10": {"on_each_member's_sign": {"agree": 4, "disagree": 0}, "on_each_pair's_order": {"agree": 6, "disagree": 0}, "mean_difference": -0.0025, "mean_absolute_difference_as_percent_of_the_mean_size": 8.9, "mean_absolute_difference_in_changes_between_members_as_percent_of_their_mean_size": 20.5}, "rev-vdW-DF2 against r²SCAN+rVV10": {"on_each_member's_sign": {"agree": 3, "disagree": 0, "too_close_to_tell": 1}, "on_each_pair's_order": {"agree": 6, "disagree": 0}, "mean_difference": -0.0175, "mean_absolute_difference_as_percent_of_the_mean_size": 15.3, "mean_absolute_difference_in_changes_between_members_as_percent_of_their_mean_size": 36.9}, "HSE06 against r²SCAN+rVV10": {"on_each_member's_sign": {"agree": 4, "disagree": 0}, "on_each_pair's_order": {"agree": 6, "disagree": 0}, "mean_difference": 0.0325, "mean_absolute_difference_as_percent_of_the_mean_size": 10.5, "mean_absolute_difference_in_changes_between_members_as_percent_of_their_mean_size": 12.3}}}]}